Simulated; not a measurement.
{"series": "W(CH3)4*, on the clean faces of conductors", "what_changes": "the face", "about": "These values are gathered from the members' own records, and the series may have further members that aren't given here. A pair of members is compared in the methods that have both. The methods disagree on it if two put it in opposite orders, each by more than any stated margin, and it's otherwise too close to tell if one is within that margin. Signs are counted likewise. A percentage is null where the mean size is within the margin. Agreement between methods doesn't show that they're right.", "quantities": [{"quantity": "the energy of W(solid) + 4 CH4(g) → W(CH3)4* + 2 H2(g), in eV", "methods_and_checks": ["Plane-wave PAW DFT. rev-vdW-DF2 made the structures and vibrations, from starts that learned potentials proposed, and r²SCAN+rVV10, optB88-vdW and RPBE are single points on those structures. optB88-vdW is close kin to rev-vdW-DF2, so their agreement shows little, and RPBE has no dispersion, so it binds large fragments too weakly. A star marks what is adsorbed. Each fragment is alone in its cell on a clean face, where a film that grows is crowded and rough. Energies are electronic, with no zero-point energy unless they say so. Against 9 binding energies of H, O and small molecules on Ru, Rh and Ir, derived from measurements, the mean absolute error was 0.33 eV (29% of the mean size) in rev-vdW-DF2, 0.49 (43%) in r²SCAN+rVV10, 0.33 (29%) in optB88-vdW and 0.29 (25%) in RPBE. In rev-vdW-DF2, all of them were too strong. RPBE's error is mostly that of NH₃ and two alkanes, which it binds too weakly or not at all. In rev-vdW-DF2, 7 differences between them of over 0.2 eV (0.61 on average) were 25% off, and 100% had the right sign. So rev-vdW-DF2 missed our pass mark (0.2 eV and 25%, with differences under 50% off and 85% right in sign). Trends between faces are barely tested. No measured case had a halogen, a precursor or a large ligand, or was on Mo or a compound. In all 26 whole reactions that were checked against tabulated enthalpies (of metal halides, carbonyls and RuO₄), all four methods put the way from the gaseous precursor to the film too far uphill, by a mean 1.6 to 1.9 eV a molecule (47% to 57% of the mean size). Their spread doesn't show this error, and how it's shared among the steps is unknown."], "members": [{"member": "W(110)", "rev-vdW-DF2": 1.95, "r²SCAN+rVV10": 1.73, "optB88-vdW": 2.0, "RPBE": 3.82}, {"member": "tetragonal WSi₂(112)", "note": "In DFT 2 of its 5 starts didn't stay whole, and the lowest of those became W(CH3)2* + 2 CH3*, so this minimum may be a high and short-lived one, whose energy is no guide to how strongly the face binds it.", "rev-vdW-DF2": 3.33, "r²SCAN+rVV10": 3.37, "optB88-vdW": 3.24, "RPBE": 4.86}], "agreement": {"margin": 0.05, "all methods but RPBE": {"on_each_member's_sign": {"agree": 2, "disagree": 0}, "on_each_pair's_order": {"agree": 1, "disagree": 0}}, "all methods": {"on_each_member's_sign": {"agree": 2, "disagree": 0}, "on_each_pair's_order": {"agree": 1, "disagree": 0}}, "r²SCAN+rVV10 against rev-vdW-DF2": {"on_each_member's_sign": {"agree": 2, "disagree": 0}, "on_each_pair's_order": {"agree": 1, "disagree": 0}, "mean_difference": -0.09, "mean_absolute_difference_as_percent_of_the_mean_size": 4.9, "mean_absolute_difference_in_changes_between_members_as_percent_of_their_mean_size": 18.8}, "optB88-vdW against rev-vdW-DF2": {"on_each_member's_sign": {"agree": 2, "disagree": 0}, "on_each_pair's_order": {"agree": 1, "disagree": 0}, "mean_difference": -0.02, "mean_absolute_difference_as_percent_of_the_mean_size": 2.7, "mean_absolute_difference_in_changes_between_members_as_percent_of_their_mean_size": 10.1}, "RPBE against rev-vdW-DF2": {"on_each_member's_sign": {"agree": 2, "disagree": 0}, "on_each_pair's_order": {"agree": 1, "disagree": 0}, "mean_difference": 1.7, "mean_absolute_difference_as_percent_of_the_mean_size": 64.4, "mean_absolute_difference_in_changes_between_members_as_percent_of_their_mean_size": 24.6}}}]}